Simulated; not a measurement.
{"formula": "CaO", "space_group": "Fm-3m", "property": "point defect", "of": {"defect": "interstitial H"}, "method": {"name": "HSE06 supercell at one k-point, with the atoms held where r²SCAN left them after a search in PBEsol, and corrected for its size", "program": "VASP 6.6.1, with our DFT code for the band gap and the permittivities, and pydefect 0.10.1 for the correction", "known_error": "Hydrogen's levels were 0.09 eV from measured ones on average in eight semiconductors, though in wide gaps it came out deep where a shallow state is also seen."}, "notes": ["Charges from +1 to −1 were calculated, in a supercell of 54 atoms whose images lie 10.2 Å apart. There, at one mean-value k-point, away from Γ, VASP relaxed nine defect structures with PBEsol, and then, with r²SCAN, the best at each charge that the defect held. A relaxation stops, often at its first step in the second functional, once it is predicted to gain under 4 meV more in the first or 8 meV in the second, and that gain is counted. One that runs out of steps may have up to 50 meV left. The size correction (after Kumagai and Oba) uses a static permittivity of 14.0.", "Only the nearest neighbours are listed, so longer bonds may be left out.", "The remaining notes are on the crystal's structure and ground state.", "The gap in r²SCAN is typically 20 to 30% too narrow, by our tests."], "caution": "Some of these results are doubtful; see the notes after them.", "structure": {"cell": {"a": 4.795}, "sites": [["Ca", "4a", 0, 0, 0], ["O", "4b", 0.5, 0.5, 0.5]], "relaxed_in": "r²SCAN", "starting_structure": "a measured one from the Crystallography Open Database"}, "values": {"host_band_gap_eV": 5.31, "stable_charges": [1, -1], "transition_levels": [{"charges": "+1/-1", "above_valence_band_eV": 3.76, "below_conduction_band_eV": 1.55}]}, "ground_state": {"method": "r²SCAN", "program": "our DFT code", "energy_above_hull_meV_per_atom": 0, "magnetic_order": "none"}, "notes_on_the_results": {"notes": ["VASP then ran HSE06 on three of the defect's structures and on the perfect cell, with the atoms held. Those are the states that were stable in r²SCAN or might become so, and the hybrid hasn't tested any other charge. The valence-band top is the perfect cell's highest level, moved by r²SCAN's step from its k-point to the true top, and the gap of 5.3 eV is HSE06's by our DFT code.", "As the Fermi level rises through the gap, the defect's charge goes from +1 to −1. (+1/−1) lies 3.76 eV above the valence-band top and 1.55 eV below the conduction-band bottom. It takes more than one electron at once (negative U), and there the charge 0 lies 0.99 eV higher.", "Counting from the valence-band top, the study from r²SCAN's energies, in the same gap, has (+1/−1) at 3.64 eV.", "At a charge of +1, it has 1 O at 0.95 Å. At a charge of −1, it has 4 Ca at 2.02 Å and 4 O at 2.29 Å.", "HSE06 often makes so wide a gap too narrow, by a few tenths of an eV or, in the widest, by over 2 eV, so levels may lie further from one edge or both than is given, and one just inside the true gap may be missed."]}, "run_times": {"this_property": ["Our DFT code, r²SCAN single point (2 atoms, 7×7×7 k-mesh): 4 s on 4 vCPUs (Intel Xeon).", "Our DFT code, HSE06 single point (2 atoms, 6×6×6 k-mesh): 2 s on 16 vCPUs (Intel Xeon).", "Our DFT code, r²SCAN single point with band energies (2 atoms, 9×9×9 k-mesh, bands at 4 k-points): 4 s on 4 vCPUs (Intel Xeon).", "Our DFT code, r²SCAN DFPT Γ-point phonons, permittivity and Born charges with their ground state (2 atoms, 7×7×7 k-mesh, 7×7×7 k-mesh for the density and further k-points of its own for the field's response): 7 s on 4 vCPUs (Intel Xeon).", "pydefect, finite-size charge corrections, 11 runs: 2 to 3 s each on 4 vCPUs, summing to 24 s.", "Its runs, timed or not, include those on the perfect crystal, and the semilocal search for the defect's structures."]}}